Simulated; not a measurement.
{"formula": "Pd4CuGaP", "space_group": "P4/mmm", "property": "Bader charges", "method": {"name": "r²SCAN, with Bader's analysis of the density", "program": "our DFT code", "known_error": "In our tests on over 100 crystals, our DFT code's and VASP's mean charges of an element differed by 0.01 e in the median, and by about 0.3 e at most, in perchlorates, where our DFT code's match a calculation with all the electrons."}, "notes": ["A Bader charge is not an oxidation state: in a salt it's usually smaller, and in an alloy it also counts how the atoms share the space.", "Our own script averages the atoms' charges, and gives any maximum of the density on a bond between two like atoms of a non-metal or metalloid to those atoms.", "Electrons between the atoms, as in an electride, count as an atom's unless the density has a maximum there."], "structure": {"cell": {"a": 3.928, "c": 6.518}, "sites": [["Pd", "4i", 0, 0.5, 0.2791], ["Cu", "1a", 0, 0, 0], ["Ga", "1c", 0.5, 0.5, 0], ["P", "1b", 0, 0, 0.5]], "relaxed_in": "r²SCAN", "starting_structure": "a calculated one, made by putting other elements into a structure from the Materials Project or the Crystallography Open Database and relaxing it with the learned potential PET-OMat"}, "values": {"mean_charges_e": {"Pd": -0.19, "Cu": 0.17, "Ga": 0.61, "P": -0.02}, "mean_basin_volumes_Å3": {"Pd": 16.0, "Cu": 11.5, "Ga": 12.1, "P": 12.8}}, "ground_state": {"method": "r²SCAN", "program": "our DFT code", "energy_above_hull_meV_per_atom": 23, "magnetic_order": "none"}, "run_times": {"this_property": ["Our DFT code, r²SCAN single point with Bader charges (7 atoms, 810 k-points): 19 s on 4 vCPUs (AMD EPYC)."]}}